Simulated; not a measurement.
{"formula": "Ba2CuPuO6", "space_group": "I4/m", "property": "magnetic ground state among collinear orders", "method": {"name": "r²SCAN+U (U = 1 eV on Pu)", "program": "dft", "known_error": "Our tests don't give its error for the magnetic order of a compound of Np or Pu, and it can choose the wrong order, or give one to a crystal that really has none."}, "notes": ["The moments are spins alone, and a site's is that within a sphere whose radius is about 0.4 of its atom's shortest bond.", "A label such as O1 counts that element's sites, in the structure's order.", "The values with spin–orbit coupling rest on a further run, with no atom moved and the spins started along c. All the others leave it out. A small change in an actinide's spin doesn't show that the coupling matters little.", "The moments on plutonium are the spins alone, without the orbital moment, which opposes the spin and is usually as large or larger. The real moments on plutonium, and their order, may be quite different, or they may vanish."], "caution": "Some of these results are doubtful; see the notes after them.", "structure": {"cell": {"a": 5.762, "c": 8.757}, "sites": [["Ba", "4d", 0, 0.5, 0.25], ["Cu", "2a", 0, 0, 0], ["Pu", "2b", 0, 0, 0.5], ["O", "4e", 0, 0, 0.2748], ["O", "8h", 0.2341, 0.2461, 0]], "relaxed_in": "r²SCAN+U (U = 1 eV on Pu)", "starting_structure": "a calculated one, made by putting other elements into a structure from the Materials Project or the Crystallography Open Database and relaxing it with the learned potential PET-OMat"}, "values": {"magnetic_order": "antiferromagnetic", "kind_of_order_is_decided_in_this_method": true, "net_moment_μB_per_formula_unit": 0.0, "site_moments_μB": {"Cu": [0.59, -0.59], "Pu": [2.26, -2.26], "O1": [0.12, -0.12]}, "with_spin_orbit": {"sizes_of_spin_moments_μB": {"Cu": 0.6, "Pu": 0.25}}, "without_it_on_the_same_k_points": {"sizes_of_spin_moments_μB": {"Cu": 0.59, "Pu": 2.26}}, "list_of_orders": [{"order": "the ground state's order (spins opposed in none of the Cu–Pu pairs at 4.07 Å, all at 4.39 Å and all of the Cu–Cu pairs at 5.96 Å)", "energy_meV_per_magnetic_atom": -11.5}, {"order": "parallel spins", "energy_meV_per_magnetic_atom": 0}, {"order": "spins opposed in half of the Cu–Pu pairs at 4.07 Å, all at 4.39 Å and all of the Cu–Cu pairs at 5.96 Å", "energy_meV_per_magnetic_atom": 17.1}]}, "ground_state": {"method": "r²SCAN+U", "program": "dft", "energy_above_hull_meV_per_atom": 3}, "notes_on_the_results": {"notes": ["A run with spin–orbit coupling can settle in several states, so it was started both afresh and from the saved density of a run without the coupling. A further start, from very small moments on Pu, ended 11 meV per Pu atom below the lower of those, which had a gap of 0.79 eV. So that further start gives the values with the coupling. In the state that is given, Pu's spin density nearly cancels within the atom, so its moment may exist only without the coupling. These starts can't rule out a still lower state. Each run that read the density was on the DFT code, and its time includes a repeat of the run that saved it.", "By their coarse meshes of k-points, the list's energies can be several meV off.", "The crystal's structure is within 0.1 Å of space group I4/mmm.", "Spins are parallel out to 4.07 Å, and opposed in all of the Cu–Pu pairs at 4.38 Å and in none of the Cu–Cu pairs at 5.76 Å. The spins form alternating (001) layers, 4.4 Å apart. The pairs that O bridges at over 140° are Cu–O–Pu at 4.07 Å (177°), all parallel; and Cu–O–Pu at 4.38 Å (180°), all opposed.", "This is the lowest state found from 13 collinear starts. The list's distances and energies, per Cu or Pu atom, are from rougher runs with fewer k-points, on the structure relaxed from parallel spins. With the two compared states relaxed and with the full k-points, this state lies 12.0 meV per Cu or Pu atom below parallel spins. The list leaves out further states, from +27 up.", "An order of the f orbitals strains the crystal by up to 0.4% and shifts atoms by up to 0.04 Å, which is averaged out in the structure that is given.", "The electrons with a U may settle in several states, and this is the lowest that a search found in this cell. The orbitals with a U have less symmetry than the starting structure, and the atoms were free to follow.", "The crystal has moments on Cu, which has no U, and in our tests on such compounds the gap in r²SCAN+U was typically a third of HSE06's."]}}